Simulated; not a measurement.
{"formula": "Ni6AlSi", "space_group": "P4/mmm", "property": "magnetic moments under pressure", "method": {"name": "r²SCAN, from cells of slightly less and more volume with the shape and atoms relaxed, at 0 K", "program": "dft", "known_error": "In our tests of r²SCAN on three strongly magnetic metals, the net moment's fall with pressure was within 12% of the measured one in two of them, but three times too small in YFe₂, and in 29 crystals whose d ln m/d ln V was 1 or more, another meta-GGA found no magnetic order in half, and typically differed by a factor of two in the rest."}, "caution": "The crystal's structure or ground state is in some doubt; see the notes after the results.", "structure": {"cell": {"a": 3.497, "c": 6.985}, "sites": [["Ni", "1a", 0, 0, 0], ["Ni", "1b", 0, 0, 0.5], ["Ni", "4i", 0, 0.5, 0.2569], ["Al", "1c", 0.5, 0.5, 0], ["Si", "1d", 0.5, 0.5, 0.5]], "relaxed_in": "r²SCAN", "starting_structure": "a calculated one from the Materials Project"}, "values": {"log_moment_slope_with_log_volume": 1.23, "hydrostatic_bulk_modulus_GPa": 220}, "ground_state": {"method": "r²SCAN", "program": "dft", "energy_above_hull_meV_per_atom": 0, "magnetic_order": "ferromagnetic"}, "notes_on_the_results": {"notes": ["With 2% less and more volume (steps of 0.02 in ln V), and the shape and atoms relaxed, in the same magnetic order, the pressure changes by +4.60 and −4.19 GPa, which is a bulk modulus of 220 GPa. Each 1% of volume changes a by 0.33% and c by 0.33%.", "The integral of the spin density's size, which is 0.24 μB per atom, changes by −2.37% when squeezed and by +2.57% when stretched, so d ln m/d ln V is 1.23. The net moment changes by −0.019 and +0.022 μB per formula unit.", "The remaining notes are on the crystal's structure and ground state.", "DFT often gives a metal weak moments that the real one lacks, so this one's may not be real."]}, "run_times": {"this_property": ["r²SCAN relaxation in a fixed cell, 7 runs (8 atoms, 980 k-points, spin-polarised): from 11 s to 15 s (both of those: 3 steps) on 16 vCPUs (AMD EPYC), summing to 84 s."]}}